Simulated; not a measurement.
{"formula": "MgCrBO4", "space_group": "Pnma", "property": "orbital make-up of the electronic states", "method": {"name": "r²SCAN+U (U = 1 eV on Cr), with Löwdin's projections of the states", "program": "our DFT code", "known_error": "In our tests on eleven compounds of Cr to Ni, VASP's U, which acts on other orbitals than our DFT code's, gave the d states 1 to 9 points more of the valence edge, in one made the lowest empty state another band's, and moved the d states' centre up by up to 0.4 eV and the anion's p down by up to 0.6 in the five where those were compared, while another choice of orbitals often changes a share by 10 to 60% of itself."}, "notes": ["Our DFT code projects the states on free atoms' orbitals, made orthogonal by Löwdin's method, and our own script averages over energy, so counts and shares are approximate.", "A shell's centre is the mean energy of the middle 80% of its filled states, over all its element's atoms, and its marks are the means around their 10% and 90% points. Its count includes its share of the bonds, so a formally empty shell has one too.", "What a shell has below the lowest energy that is counted, as in the 2s bands of N, O and F, is left out, so its count can be short.", "Energies are from the valence-band top, and states are counted down to −12 eV. A shell may have gaps between its marks, so its centre is a mean and needn't be a level. Weight in a distant band can pull a mark far out, and the centre too.", "The U lowers the filled states of the shell that it acts on and raises the empty ones, so these figures depend on its size.", "The shares of the highest filled and the lowest empty state are means over any states that are degenerate with them. Those within 0.3 eV can differ, since a flatter band nearby can outweigh that state.", "The rest of the states lies in shells that aren't named, such as most elements' outer s, or in no orbital, as between the atoms. Most metals' empty p shells aren't projected on, so their neighbours' counts and shares take in part of that weight.", "The remaining notes are on the crystal's structure and ground state.", "In our tests on oxides, the gap in r²SCAN with a U missed measured ones by 0.5 eV on average, and was about as often too wide as too narrow.", "r²SCAN+U can choose the wrong magnetic order, or give one to a crystal that really has none."], "values": {"filled_shells": {"Cr 3d": {"electrons_per_atom": 4.1, "centre_eV": -2.03, "lower_mark_eV": -5.8, "upper_mark_eV": -0.2}, "B 2p": {"electrons_per_atom": 1.0, "centre_eV": -5.73, "lower_mark_eV": -6.8, "upper_mark_eV": -3.8}, "O 2p": {"electrons_per_atom": 5.1, "centre_eV": -3.62, "lower_mark_eV": -6.7, "upper_mark_eV": -1.4}}, "shares_within_0.3_eV_of_the_valence_band_top_percent": {"Cr 3d": 55, "O 2p": 41, "the rest": 3}, "shares_within_0.3_eV_of_the_conduction_band_bottom_percent": {"Cr 3d": 71, "O 2p": 20, "B 2p": 1, "the rest": 8}, "shares_of_the_highest_filled_state_percent": {"Cr 3d": 50, "O 2p": 48, "the rest": 2}, "shares_of_the_lowest_empty_state_percent": {"Cr 3d": 68, "O 2p": 20, "B 2p": 4, "the rest": 8}}, "structure": {"cell": {"a": 9.939, "b": 5.792, "c": 4.424}, "sites": [["Mg", "4c", 0.2244, 0.25, 0.4886], ["Cr", "4a", 0, 0, 0], ["B", "4c", 0.4088, 0.25, 0.9162], ["O", "4c", 0.0509, 0.25, 0.7268], ["O", "4c", 0.4124, 0.25, 0.245], ["O", "8d", 0.1544, 0.5437, 0.2786]], "relaxed_in": "r²SCAN+U (U = 1 eV on Cr)", "starting_structure": "a guess, made by putting other elements into another crystal's structure, and relaxing or resizing it with learned potentials"}, "ground_state": {"method": "r²SCAN+U", "program": "our DFT code", "energy_above_hull_meV_per_atom": 0, "magnetic_order": "antiferromagnetic"}, "run_times": {"this_property": ["Our DFT code, r²SCAN+U single point with density of states (28 atoms, 90 k-points, 780-point k-mesh for the density of states, spin-polarised): 1.9 min on 16 vCPUs (AMD EPYC)."]}}